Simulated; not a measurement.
{"formula": "Ba5PbI4", "space_group": "I4/m", "property": "orbital make-up of the electronic states", "method": {"name": "r²SCAN+rVV10, with Löwdin's projections of the states", "program": "our DFT code", "known_error": "In our tests on 61 crystals, our DFT code and VASP agreed within 0.05 eV on a centre and 1 point on a share nine times in ten, but another choice of orbitals often changes a share by 10 to 60% of itself, and typically moves a centre by 0.1 eV, or by 0.3 for an early metal's d and 0.7 for a metal's p."}, "notes": ["Our DFT code projects the states on free atoms' orbitals, made orthogonal by Löwdin's method, and our own script averages over energy, so counts and shares are approximate.", "A shell's centre is the mean energy of the middle 80% of its filled states, over all its element's atoms, and its marks are the means around their 10% and 90% points. Its count includes its share of the bonds, so a formally empty shell has one too.", "Energies are from the Fermi level, and states are counted down to −17 eV. A shell may have gaps between its marks, so its centre is a mean and needn't be a level. Weight in a distant band can pull a mark far out, and the centre too.", "Densities of states are of both spins, and are converged to about 5%, except beside narrow peaks and in dips. Those at the Fermi level are averaged over about 0.1 eV, so beside a steep edge they take in its tail.", "The rest of the states lies in shells that aren't named, such as most elements' outer s, or in no orbital, as between the atoms. Most metals' empty p shells aren't projected on, so their neighbours' counts and shares take in part of that weight.", "The empty d shell of Ba is projected on for the shares, and not for the counts.", "The d shell of Ba is wide enough to take in part of the neighbours' states, so its weight at the Fermi level can be too high.", "These states are calculated without spin–orbit coupling, which would split Ba 5p, I 5p and Pb 6p."], "structure": {"cell": {"a": 11.126, "c": 7.003}, "sites": [["Ba", "2a", 0, 0, 0], ["Ba", "8h", 0.2135, 0.3995, 0], ["Pb", "2b", 0, 0, 0.5], ["I", "8h", 0.0951, 0.6937, 0]], "relaxed_in": "r²SCAN+rVV10", "starting_structure": "a calculated one from the Alexandria database"}, "values": {"filled_shells": {"Ba 5p": {"electrons_per_atom": 6.0, "centre_eV": -15.02, "lower_mark_eV": -15.6, "upper_mark_eV": -14.6}, "Pb 6s": {"electrons_per_atom": 1.8, "centre_eV": -8.12, "lower_mark_eV": -8.5, "upper_mark_eV": -7.9}, "Pb 6p": {"electrons_per_atom": 4.5, "centre_eV": -1.22, "lower_mark_eV": -2.4, "upper_mark_eV": -1.0}, "I 5p": {"electrons_per_atom": 5.7, "centre_eV": -5.56, "lower_mark_eV": -6.0, "upper_mark_eV": -5.2}}, "states_at_the_fermi_level_per_eV_per_atom": 0.44, "mean_states_per_eV_per_atom_in_ranges_from_the_fermi_level": {"−1.5 to 0 eV": 0.5, "−0.3 to 0 eV": 0.36, "0 to 0.3 eV": 0.55, "0 to 1.5 eV": 0.82}, "shares_at_the_fermi_level_percent": {"Ba 5d": 84, "Pb 6p": 4, "I 5p": 3, "the rest": 8}, "states_at_the_fermi_level_per_eV_per_atom_of_its_element": {"Ba 5d": 0.74, "Pb 6s": 0.003, "Pb 6p": 0.19, "I 5p": 0.035}}, "ground_state": {"method": "r²SCAN+rVV10", "program": "our DFT code", "energy_above_hull_meV_per_atom": 0, "magnetic_order": "none"}, "notes_on_the_results": {"notes": ["Within 1.5 eV of the Fermi level the density of states, per eV and atom and averaged over about 0.1 eV, is highest (1.47) at −1.25 eV. It stays above half of that from −1.38 to −1.02 eV. Within 1.5 eV of the Fermi level it is lowest (0.078) at −0.80 eV."]}, "run_times": {"this_property": ["Our DFT code, r²SCAN+rVV10 single point with density of states, 2 runs (10 atoms, 6×6×6 k-mesh, 11×11×11 k-mesh for the density of states): 39 to 44 s each on 16 vCPUs (AMD EPYC).", "Of these, the runs added for the analysis of the shells (methods run: r²SCAN+rVV10) used 12 vCPU-minutes.", "Of these, the runs added for the analysis of the Fermi level (methods run: r²SCAN+rVV10) used 10 vCPU-minutes.", "A calculation may also rest on runs that weren't added for it."]}}